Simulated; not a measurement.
{"formula": "CaBi6V4O20", "space_group": "P-1", "property": "Bader charges", "method": {"name": "r²SCAN, with Bader's analysis of the density", "program": "our DFT code", "known_error": "In our tests on over 100 crystals, our DFT code's and VASP's mean charges of an element differed by 0.01 e in the median, and by about 0.3 e at most, in perchlorates, where our DFT code's match a calculation with all the electrons."}, "notes": ["Sites are numbered by element in the order of the structure's list, and are given only where an element's atoms differ by 0.05 e or more.", "A Bader charge is not an oxidation state: in a salt it's usually smaller, and in an alloy it also counts how the atoms share the space.", "Our own script averages the atoms' charges, and gives any maximum of the density on a bond between two like atoms of a non-metal or metalloid to those atoms.", "The values leave out spin–orbit coupling.", "The remaining notes are on the crystal's structure and ground state.", "With spin–orbit coupling a gap in r²SCAN is usually too narrow, so it needn't be nearer the real one than the gap without."], "caution": "The crystal's structure or ground state is in some doubt; see the notes after the results.", "structure": {"cell": {"a": 7.069, "b": 7.882, "c": 9.441, "alpha": 106.35, "beta": 94.35, "gamma": 112.91}, "sites": [["Ca", "1a", 0, 0, 0], ["Bi", "2i", 0.1975, 0.7113, 0.6714], ["Bi", "2i", 0.3491, 0.1334, 0.5214], ["Bi", "2i", 0.4205, 0.7896, 0.0699], ["V", "2i", 0.0553, 0.2704, 0.7635], ["V", "2i", 0.3363, 0.3845, 0.2543], ["O", "2i", 0.0611, 0.8052, 0.4214], ["O", "2i", 0.0961, 0.2243, 0.2652], ["O", "2i", 0.1181, 0.8355, 0.1341], ["O", "2i", 0.1653, 0.5232, 0.8351], ["O", "2i", 0.2462, 0.1882, 0.7595], ["O", "2i", 0.3366, 0.9094, 0.8939], ["O", "2i", 0.3449, 0.2925, 0.0697], ["O", "2i", 0.3565, 0.6188, 0.3082], ["O", "2i", 0.4488, 0.9651, 0.6286], ["O", "2i", 0.4675, 0.6226, 0.6332]], "relaxed_in": "r²SCAN", "starting_structure": "a calculated one from the Materials Cloud three-dimensional crystals database, as copied in the data set Massive Atomic Diversity"}, "values": {"mean_charges_e": {"Ca": 1.65, "Bi": 2.03, "V": 2.25, "O": -1.14}, "charges_of_unlike_sites_e": {"Bi1": 2.0, "Bi2": 2.01, "Bi3": 2.08, "O1": -1.1, "O2": -1.13, "O3": -1.16, "O4": -1.13, "O5": -1.1, "O6": -1.22, "O7": -1.13, "O8": -1.11, "O9": -1.22, "O10": -1.12}, "mean_basin_volumes_Å3": {"Ca": 12.2, "Bi": 18.8, "V": 7.5, "O": 15.0}}, "ground_state": {"method": "r²SCAN", "program": "our DFT code", "energy_above_hull_meV_per_atom": 0, "magnetic_order": "none"}, "notes_on_the_results": {"notes": ["The remaining notes are on the crystal's structure and ground state.", "The ground state's band edges weren't searched for again with spin–orbit coupling, so its gap with that may be too wide.", "Without spin–orbit coupling, a wide gap in r²SCAN of an oxide of Bi is typically within about 10% of the measured edge of absorption."]}, "run_times": {"this_property": ["Our DFT code, r²SCAN single point with Bader charges (31 atoms, 100 k-points): 39 s on 16 vCPUs (AMD EPYC)."]}}